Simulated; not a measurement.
{"formula": "Ca2PdSb2", "space_group": "C2/m", "property": "Bader charges", "method": {"name": "r²SCAN+rVV10, with Bader's analysis of the density", "program": "our DFT code", "known_error": "In our tests on over 100 crystals, our DFT code's and VASP's mean charges of an element differed by 0.01 e in the median, and by about 0.3 e at most, in perchlorates, where our DFT code's match a calculation with all the electrons."}, "notes": ["Sites are numbered by element in the order of the structure's list, and are given only where an element's atoms differ by 0.05 e or more.", "A Bader charge is not an oxidation state: in a salt it's usually smaller, and in an alloy it also counts how the atoms share the space.", "Our own script averages the atoms' charges, and gives any maximum of the density on a bond between two like atoms of a non-metal or metalloid to those atoms.", "Electrons between the atoms, as in an electride, count as an atom's unless the density has a maximum there.", "The values leave out spin–orbit coupling."], "values": {"mean_charges_e": {"Ca": 1.39, "Pd": -0.84, "Sb": -0.97}, "charges_of_unlike_sites_e": {"Sb1": -0.55, "Sb2": -1.38}, "mean_basin_volumes_Å3": {"Ca": 14.9, "Pd": 24.9, "Sb": 36.3}}, "structure": {"cell": {"a": 11.148, "b": 4.583, "c": 11.316, "beta": 118.38}, "sites": [["Ca", "4i", 0.0056, 0, 0.3366], ["Ca", "4i", 0.1756, 0, 0.1125], ["Pd", "4i", 0.2849, 0, 0.6483], ["Sb", "4i", 0.3489, 0, 0.4342], ["Sb", "4i", 0.4695, 0, 0.1287]], "relaxed_in": "r²SCAN+rVV10", "starting_structure": "a calculated one from the Alexandria database"}, "ground_state": {"method": "r²SCAN+rVV10", "program": "our DFT code", "energy_above_hull_meV_per_atom": 54, "magnetic_order": "none"}, "run_times": {"this_property": ["Our DFT code, r²SCAN+rVV10 single point with Bader charges (10 atoms, 450 k-points): 21 s on 16 vCPUs (AMD EPYC)."]}}